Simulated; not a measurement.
{"formula": "NaSbBr2F4", "space_group": "P4_2/m", "property": "effective masses", "method": {"name": "r²SCAN without spin–orbit coupling or phonons, as the bare bands' conductivity masses, averaged over each edge's carriers at 300 K", "program": "The DFT code and BoltzTraP2 26.3.1", "known_error": "We have no test on bands as narrow as its holes', whose masses depend strongly on the functional, and whose real carriers often hop as small polarons, while in our tests the electrons' masses of 12 semiconductors were 8% off HSE06's."}, "notes": ["A carrier's mass is the harmonic mean over directions.", "The distance to the next band is the least at one k-point, among the states within 0.1 eV of the edge.", "Spin–orbit coupling on its heavy atoms can change the masses markedly.", "Spin–orbit coupling splits a degenerate valence top, and can make the holes' density-of-states mass lighter.", "Values are capped at 50 mₑ. A heavier mass is only rough, and the interpolation's noise can make it far too light.", "The remaining notes are on the crystal's structure and ground state.", "The gap of a halide in r²SCAN is typically 25 to 35% too narrow, by our tests."], "caution": "Some of these results are doubtful; see the notes after them.", "structure": {"cell": {"a": 5.967, "c": 9.699}, "sites": [["Na", "2e", 0, 0, 0.25], ["Sb", "2c", 0, 0.5, 0], ["Br", "4j", 0.3205, 0.2349, 0], ["F", "8k", 0.1368, 0.6833, 0.1408]], "relaxed_in": "r²SCAN", "starting_structure": "a calculated one, made by putting other elements into a structure from the Materials Project or the Crystallography Open Database and relaxing it with the learned potential PET-OMat"}, "values": {"electron_mass_mₑ": 0.83, "electron_masses_by_direction_mₑ": {"in the ab plane": 0.64, "along c": 2.1}, "electron_density_of_states_mass_mₑ": 0.86, "effective_density_of_conduction_states_at_300_K_per_cm3": 2e+19, "conduction_bottom_at": "Γ", "distance_to_the_next_conduction_band_eV": 0.1, "hole_mass_mₑ": 4.0, "hole_masses_by_direction_mₑ": {"in the ab plane": 2.7, "along c": "over 50"}, "hole_density_of_states_mass_mₑ": 8.4, "effective_density_of_valence_states_at_300_K_per_cm3": 6.1e+20, "valence_top_at": "A", "distance_to_the_next_valence_band_eV": 0.0}, "ground_state": {"method": "r²SCAN", "program": "dft", "energy_above_hull_meV_per_atom": 25, "magnetic_order": "none"}, "notes_on_the_results": {"notes": ["Holes, whose edge lies at A: 2.69 mₑ in the ab plane and 1700 along c, with a harmonic mean of 4.04. Their density-of-states mass, with all bands and valleys, is 8.40 mₑ. Two bands meet at the edge, to within 5 meV.", "With spin–orbit coupling the valence top is at M, so the holes' masses may differ from these."]}, "run_times": {"this_property": ["r²SCAN single point with band energies, 3 runs (16 atoms, 36 k-points): from 14 s (bands at 1 k-point) to 20 s (bands at 28 k-points) on 4 vCPUs (Intel Xeon), summing to 51 s.", "r²SCAN single point with band energies, 4 runs (16 atoms, 36 k-points): from 17 s (bands at 194 k-points) to 31 s (bands at 320 k-points) on 16 vCPUs (Intel Xeon), summing to 95 s.", "BoltzTraP2, band interpolation and Boltzmann transport (16 atoms, 7 bands, 450 irreducible k-points): 11 s on 4 vCPUs (Intel Xeon).", "Together these used 29 vCPU-minutes."]}}